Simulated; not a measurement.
{"film": "amorphous SiBCN with 8% H", "guest": "Cs", "charge": "+1", "method": "Plane-wave PAW DFT in our DFT code, at Γ, in fixed periodic cells with one added atom of the guest. Many starts were proposed by a learned potential, and r²SCAN found every structure here, with a cutoff of 330 eV, coarse grids and a held total spin. Energies are single points at those structures, with a free spin and the program's search for lower electronic states, in r²SCAN, r²SCAN+rVV10 and PBEsol at 570 eV, and in HSE06 and DD-PBE0 at 510 eV. (The cutoffs are smooth, and the program's warnings quote their upper ends, 10% higher.) Another method may prefer another site, spin or path than r²SCAN's. DD-PBE0 is PBE0 with 1/ε∞ of exact exchange, here 0.27. A full shell with a wide gap was tested for a magnetic state only in r²SCAN. There is no spin–orbit coupling, and no thermal or zero-point term. A cell's highest filled and lowest empty Kohn–Sham levels are given where they lie at the guest, shifted for its images, which can put them outside the gap.", "cells": "The film is modelled by 5 periodic cells, with no surface, which were chosen from 12 for a low energy and a wide gap. Each was built from chosen groups, with no dangling bond, by Wooten, Winer and Weaire's bond switching on our own rough springs, at a chosen 2.3 g/cm³, so its chemistry is assumed, and a deposited film has more defects. The learned potential PET-MAD-S 1.6 then relaxed each, with or without a brief anneal, and kept whichever of 20 or more local disturbances lowered it, and r²SCAN+rVV10 relaxed it to zero stress. This record uses 3 of them. Once relaxed, the first has a threefold Si, a twofold B and two threefold C, and the second a twofold N.", "check_against_measurements": "This film and charge haven't been checked. In the method's main check, which it missed, singly charged ions' barriers in SiO₂ and As₂Se₃ were about a quarter too low. Six looser comparisons were from 56% too low to 31% too high, and four disputed or doubtful measurements were missed by factors of 2 to 9.", "known_errors": "Cells' barriers scatter by a median 21% of their mean. A missed chain leaves a barrier too high, and a missed site too low. Searched twice as hard from another seed, 11 barriers under 2.8 eV moved by a mean of 7% (37% at worst). Higher ones are usually too high: 11 moved by a mean of 12% (39% at worst), mostly downwards. The RPA, at r²SCAN's structures, differed from 113 full shells' barriers by a mean of 4%, and VASP's r²SCAN from 14 barriers by 1%. In cells four times as large, 9 barriers at charge +1 moved by a mean of 1.4%, and 3 other saddles weren't found again. Real films have rarer and deeper traps, and other defects, than a few small cells do.", "film_alone": {"atoms_in_a_cell": {"Si": 28, "B": 24, "N": 54, "C": 8, "H": 10}, "density_g_per_cm3": 2.4, "r²SCAN_permittivity_at_Γ_as_a_median_of_three_cells": {"static": 6.78, "optical": 3.76}, "gap_at_Γ_eV": {"r²SCAN": 2.57, "r²SCAN+rVV10": 2.55, "PBEsol": 2.1, "HSE06": 3.32, "DD-PBE0": 4.23}, "flaws_summed_over_these_cells": {"Si with 3 bonds": 1, "Si with 5 bonds": 1, "B with 2 bonds": 1, "N with 4 bonds": 4, "C with 3 bonds": 2, "N with 2 bonds": 1, "B with 4 bonds": 2}}, "definitions": "A cell's barrier is the highest top on the lowest chain of hops found that takes the guest from its lowest site to a site at least 10 Å away, and counts from the lowest site. The search, in r²SCAN, pulled the guest from the low sites in many directions, ran elastic bands between some of them, converged the saddles that mattered, and relaxed to both sides of each. The other methods were run only at the first site and r²SCAN's one or two highest tops, so they can miss their own highest. It's that atom's own barrier, with no field and no other defect. The charge is the whole cell's, and the barrier has no correction for its images. The film's strain energy is that of its atoms as they stand, with the guest taken away, over the untouched film. Its lasting change compares the last site with the first, each emptied and relaxed. Two of the film's atoms count as bonded up to 0.33 Å over their covalent radii's sum, unless both are Si, Ge, B or P and they share two or more N, O or C neighbours. A bond is listed as broken or made only if their distance also changes by over 0.5 Å, and a metal's contacts with metals, Si or Ge aren't listed.", "this_charge's_mean_energy_over_the_stablest_at_mid-gap_eV": {"r²SCAN": 0.0, "HSE06": 0.0}, "mean_barrier_eV": {"r²SCAN": 2.52, "r²SCAN+rVV10": 2.52, "PBEsol": 2.17, "HSE06": 2.39, "DD-PBE0": 2.39}, "methods_spread_percent_of_r²SCAN's": 14, "methods_agree_on_the_cells'_order": true, "rates": {"about": "log₁₀ of the rate a second of such a move, from each method's mean barrier, with an assumed prefactor of 10¹³ a second, no field, and the film and the charge unchanged. An error of 0.2 eV is 1.5 powers of ten at 400 °C.", "100 °C": {"r²SCAN": -21.0, "r²SCAN+rVV10": -21.0, "PBEsol": -16.3, "HSE06": -19.3, "DD-PBE0": -19.3, "r²SCAN's_slowest_and_fastest_cells": [-27.0, -13.7]}, "400 °C": {"r²SCAN": -5.9, "r²SCAN+rVV10": -5.9, "PBEsol": -3.2, "HSE06": -4.9, "DD-PBE0": -4.9, "r²SCAN's_slowest_and_fastest_cells": [-9.2, -1.8]}}, "by_cell": {"cell 1": {"search": "3 paths that a learned potential proposed, 225 pulls and 8 bands met 28 sites and 25 converged saddles, in 11,753 force calls, of which the last 3,764 gained little or nothing.", "barrier_eV": {"r²SCAN": 1.97, "r²SCAN+rVV10": 1.95, "PBEsol": 1.54, "HSE06": 1.94, "DD-PBE0": 1.96}, "r²SCAN": {"lowest_site": {"film's_bonds_changed": {"made": {"B–N": 1}}, "neighbours_Å": "N 3.15, N 3.20, N 3.35, N 3.37, B 3.38, N 3.54, Si 3.88", "guest's_Bader_charge_e": 0.87, "cell's_moment_μB": 0, "film's_strain_energy_eV": 0.1, "atoms_within_3.6_Å_of_the_guest_xyz": "N 1.85 2.49 0.51; N 0.74 -1.02 2.94; H -0.19 -1.43 2.97; N 1.93 -2.08 -1.78; N -2.58 0.12 -2.16; B 1.83 1.10 -2.62; B 1.78 -1.83 2.31; B -1.99 -1.17 -2.58; N 2.90 0.89 -1.68; N -3.33 -1.22 0.10; H 0.27 -3.08 1.75; N 1.26 -3.00 1.53"}, "highest_top": {"distance_from_the_lowest_site_Å": 3.2, "film's_bonds_changed_since_then": {"broken": {"Si–C": 1, "Si–N": 1, "B–N": 1}, "made": {"Si–C": 1, "B–N": 1}}, "neighbours_Å": "H 2.63, H 2.64, B 2.93, N 2.96, N 3.16, N 3.21, N 3.36", "guest's_Bader_charge_e": 0.86, "cell's_moment_μB": 0, "film's_strain_energy_eV": 0.92, "atoms_within_3.6_Å_of_the_guest_xyz": "H 0.53 1.82 1.82; H 2.48 -0.47 0.80; N 2.68 0.45 0.42; B -2.52 0.51 -1.41; N -2.76 -0.79 -0.76; N -1.21 -1.90 -2.21; N -2.71 0.79 1.54; B -2.18 -2.07 -1.14; N -1.80 0.57 -2.65; N 1.46 2.12 2.06; N 1.67 -1.71 -2.36; B 2.63 1.53 1.47; N -2.91 1.75 -0.74; B -1.47 -0.77 -3.14; Si -3.44 -0.57 0.78"}, "hops": [{"top_eV": 1.79, "neighbours_at_the_top_Å": "H 2.93, N 3.04, H 3.17, N 3.27, N 3.38, B 3.40, N 3.44, N 3.63, Si 3.71", "next_site_eV": 0.47, "neighbours_there_Å": "N 3.15, H 3.16, B 3.23, B 3.26, N 3.31, N 3.50, N 3.51, Si 3.93", "guest_moves_Å": 0.4, "film's_largest_move_Å": 1.7, "lesser_sites_passed": 1}, {"top_eV": 1.97, "neighbours_at_the_top_Å": "H 2.63, H 2.64, B 2.93, N 2.96, N 3.16, N 3.21, N 3.36", "next_site_eV": 0.63, "neighbours_there_Å": "H 2.69, N 3.00, H 3.05, N 3.19, N 3.21, N 3.48, N 3.69", "guest_moves_Å": 5.8, "film's_largest_move_Å": 0.7}, {"top_eV": 1.22, "neighbours_at_the_top_Å": "H 3.24, H 3.25, N 3.35, B 3.35, N 3.48", "next_site_eV": 0.79, "neighbours_there_Å": "H 3.16, H 3.28, N 3.29, B 3.36, N 3.50, N 3.73, B 3.79", "guest_moves_Å": 2.5, "film's_largest_move_Å": 1.5}, {"top_eV": 1.57, "neighbours_at_the_top_Å": "N 3.28, N 3.35, B 3.41, N 3.48, N 3.53, N 3.60", "next_site_eV": 0.5, "neighbours_there_Å": "N 3.18, N 3.20, H 3.27, H 3.29, N 3.55, B 3.63, N 3.74", "guest_moves_Å": 1.8, "film's_largest_move_Å": 1.8, "lesser_sites_passed": 1}, {"top_eV": 1.38, "neighbours_at_the_top_Å": "H 2.60, C 2.95, B 3.05, N 3.07, N 3.09, N 3.10, N 3.10, Si 3.25, N 3.55", "next_site_eV": 0.0, "neighbours_there_Å": "N 3.15, N 3.20, N 3.35, N 3.37, B 3.38, N 3.54, Si 3.88", "guest_moves_Å": 8.6, "film's_largest_move_Å": 1.5, "lesser_sites_passed": 1}], "film's_bonds_changed_at_the_end": "none", "lasting_change_in_the_film_eV": 0.0}}, "cell 2": {"search": "147 pulls and 1 bands met 8 sites and 3 converged saddles, in 4,532 force calls, of which the last 3,677 gained little or nothing.", "barrier_eV": {"r²SCAN": 2.62, "r²SCAN+rVV10": 2.66, "PBEsol": 2.35, "HSE06": 2.42, "DD-PBE0": 2.4}, "r²SCAN": {"lowest_site": {"film's_bonds_changed": {"broken": {"Si–N": 6, "B–N": 1}, "made": {"Si–N": 7, "B–N": 1}}, "neighbours_Å": "H 3.06, N 3.11, N 3.15, N 3.25, N 3.26, N 3.44, N 3.46, N 3.49, N 3.59, N 3.71", "guest's_Bader_charge_e": 0.86, "cell's_moment_μB": 0, "film's_strain_energy_eV": -2.54, "atoms_within_3.6_Å_of_the_guest_xyz": "H 0.77 -2.83 -0.88; N -1.03 0.60 2.87; N 1.46 0.49 -2.74; N -1.07 0.89 -2.93; N -2.59 -0.90 -1.77; B 0.27 1.29 -3.11; N -1.14 3.02 -1.18; N 0.52 -3.42 -0.09; N -0.32 3.14 1.43; N -0.30 -2.31 2.60; Si -0.09 -0.78 3.40; N -3.17 1.35 -1.01"}, "highest_top": {"distance_from_the_lowest_site_Å": 4.2, "film's_bonds_changed_since_then": "none", "neighbours_Å": "H 2.59, N 2.67, H 2.73, N 2.85, N 2.94, H 3.18", "guest's_Bader_charge_e": 0.82, "cell's_moment_μB": 0, "film's_strain_energy_eV": -1.41, "atoms_within_3.6_Å_of_the_guest_xyz": "H 0.93 0.93 2.23; N -0.06 1.86 -1.92; H -0.41 -2.67 -0.40; N 0.04 1.36 2.48; N -1.53 -1.29 2.02; N 0.82 -0.97 -2.65; N 0.57 -2.92 -0.39; Si 0.80 0.86 -2.91; H 2.92 -1.26 0.02; Si -1.17 0.14 2.97; Si 1.54 -2.31 -1.64; N 2.96 -1.70 -0.89"}, "hops": [{"top_eV": 2.62, "neighbours_at_the_top_Å": "H 2.59, N 2.67, H 2.73, N 2.85, N 2.94, H 3.18", "next_site_eV": 0.19, "neighbours_there_Å": "H 2.77, H 2.88, N 3.30, N 3.51, N 3.63, N 3.65", "guest_moves_Å": 7.5, "film's_largest_move_Å": 0.8}, {"top_eV": 0.86, "neighbours_at_the_top_Å": "N 2.74, N 2.88, H 2.98, N 2.99, N 3.04", "next_site_eV": 0.0, "neighbours_there_Å": "H 3.06, N 3.11, N 3.15, N 3.25, N 3.26, N 3.44, N 3.46, N 3.49, N 3.59, N 3.71", "guest_moves_Å": 4.5, "film's_largest_move_Å": 0.8}], "film's_bonds_changed_at_the_end": "none", "lasting_change_in_the_film_eV": 0.0}}, "cell 3": {"search": "180 pulls and 13 bands met 21 sites and 6 converged saddles, in 7,257 force calls, of which the last 4,810 gained little or nothing.", "barrier_eV": {"r²SCAN": 2.96, "r²SCAN+rVV10": 2.96, "PBEsol": 2.62, "HSE06": 2.82, "DD-PBE0": 2.79}, "r²SCAN": {"lowest_site": {"film's_bonds_changed": "none", "neighbours_Å": "H 3.04, H 3.29, N 3.34, N 3.62, N 3.65", "guest's_Bader_charge_e": 0.91, "cell's_moment_μB": 0, "film's_strain_energy_eV": 0.18, "atoms_within_3.6_Å_of_the_guest_xyz": "H -0.80 2.92 -0.30; H -0.87 1.52 -2.79; N 2.95 -0.50 1.49; H 0.05 0.10 3.38; N 0.89 0.68 3.35"}, "highest_top": {"distance_from_the_lowest_site_Å": 3.8, "film's_bonds_changed_since_then": {"broken": {"B–N": 1}, "made": {"B–N": 1}}, "neighbours_Å": "N 2.79, N 2.85, B 2.90, N 2.90, N 2.97, N 2.98, N 3.61", "guest's_Bader_charge_e": 0.83, "cell's_moment_μB": 0, "film's_strain_energy_eV": 2.2, "atoms_within_3.6_Å_of_the_guest_xyz": "N -0.89 -2.59 -0.56; N 1.99 2.02 -0.32; H 1.47 2.18 -1.18; B -2.72 0.37 0.95; N -1.94 1.37 1.67; N -2.23 -0.79 -1.79; N 2.86 -0.79 -0.28; B -1.51 -1.95 -1.78; H -2.00 2.20 1.08; B 2.55 -1.82 0.79; B 0.47 -3.13 -0.67; C 1.50 -3.03 0.62; N -3.04 -0.88 1.52; Si 3.34 0.98 -0.49; Si -0.60 2.18 2.70"}, "hops": [{"top_eV": 2.96, "neighbours_at_the_top_Å": "N 2.79, N 2.85, B 2.90, N 2.90, N 2.97, N 2.98, N 3.61", "next_site_eV": 0.11, "neighbours_there_Å": "H 3.20, N 3.25, H 3.32, N 3.44, N 3.58", "guest_moves_Å": 11.6, "film's_largest_move_Å": 0.7, "lesser_sites_passed": 3}], "film's_bonds_changed_at_the_end": {"broken": {"B–N": 1}}, "lasting_change_in_the_film_eV": 0.28}}}, "doubts": ["Some of these results are doubtful; see the notes after them."], "notes_on_the_results": {"doubts": ["At the lowest site in cell 1, the guest binds to or undoes a flaw of the cell's own (B with 2 bonds), which may hold some of the charge, and may be rarer in a real film.", "In cell 1 a clearly lower chain goes 9.5 Å, so the barrier depends much on the distance that is asked."]}, "run_times": ["further relaxations at one charge, in r²SCAN at the searches' cutoff, in our DFT code, 3 runs (125 atoms): 55 to 56 s each on one H100.", "a stretch of the search for hops, in r²SCAN at the searches' cutoff, in our DFT code, 5 runs (125 atoms): 287 to 806 s each on one H100.", "searches for saddles and their ends with a learned potential, and not DFT, 4 runs (125 atoms): 36 to 105 s each on one shared H100.", "saddles from proposed paths, in r²SCAN at the searches' cutoff, in our DFT code (125 atoms): 115 s on one H100.", "single points in r²SCAN, with the search for lower states, in our DFT code, 10 runs (124 to 125 atoms): 57 to 299 s each on 8 vCPUs (AMD EPYC 9755).", "single points in r²SCAN, then r²SCAN+rVV10, then PBEsol, with the search for lower states, in our DFT code, 7 runs (125 atoms): 77 to 117 s each on 8 vCPUs (AMD EPYC 9755).", "single points in HSE06, then DD-PBE0, with the search for lower states, in our DFT code, 7 runs (125 atoms): 15 to 24 s each on one H100.", "relaxations of the film with the guest taken out, in r²SCAN at the searches' cutoff, in our DFT code, 3 runs (124 atoms): 155 to 189 s each on 4 vCPUs (AMD EPYC 9755)."]}